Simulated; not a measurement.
{"formula": "ZnRh2Te4", "space_group": "Fd-3m", "property": "electronic permittivity and Born charges", "method": {"name": "HSE06 perturbation theory, with the ions held, on the structure from r²SCAN+rVV10", "program": "dft", "known_error": "In our tests of HSE06 on 19 crystals without moments, the electronic permittivity was typically 2% from the measured one, and at worst 35% too low."}, "notes": ["The indices and the reflectance, at normal incidence, hold well below the gap and above the vibrations, and the polarisability is by Clausius and Mossotti's relation.", "Tensors have x along a and y in the plane of a and b, and a Born tensor is that of the atom at its site's listed position, with a row for each direction of the field.", "The structure's stability wasn't tested in HSE06.", "The remaining notes are on the crystal's structure and ground state.", "With spin–orbit coupling a gap in r²SCAN+rVV10 is usually too narrow, so it needn't be nearer the real one than the gap without."], "caution": "Some of these results are doubtful; see the notes after them.", "structure": {"origin_choice": 2, "cell": {"a": 11.166}, "sites": [["Zn", "8a", 0.125, 0.125, 0.125], ["Rh", "16d", 0.5, 0.5, 0.5], ["Te", "32e", 0.263, 0.263, 0.263]], "relaxed_in": "r²SCAN+rVV10", "starting_structure": "a calculated one from the Open Quantum Materials Database"}, "values": {"electronic_permittivity": 14.9, "refractive_index": 3.86, "principal_refractive_indices": [3.856, 3.856, 3.856], "birefringence": 0.0, "reflectance_below_the_gap": 0.346, "electronic_polarisability_Å3_per_formula_unit": 34.2, "electronic_permittivity_tensor": [[14.9, 0, 0], [0, 14.9, 0], [0, 0, 14.9]], "born_charges_e": [{"site": "Zn", "mean": 1.54}, {"site": "Rh", "mean": -0.55, "tensor": [[-0.55, 0.42, 0.42], [0.42, -0.55, 0.42], [0.42, 0.42, -0.55]]}, {"site": "Te", "mean": -0.11}]}, "ground_state": {"method": "r²SCAN+rVV10", "program": "dft", "energy_above_hull_meV_per_atom": 52, "magnetic_order": "none"}, "notes_on_the_results": {"notes": ["The DFT code puts the error of ε∞ from its k-points at 0.26, or 1.7% of its mean, which is within the 5% that we allow.", "Where the gap without exact exchange is narrow or closed, as it is here, HSE06's electronic permittivity can be far off.", "Spin–orbit coupling closes the gap in r²SCAN+rVV10, so these values, which leave it out, may be far off.", "The remaining notes are on the crystal's structure and ground state.", "In r²SCAN+rVV10, a gap as narrow as this crystal's is often half the real one, or less.", "Spin–orbit coupling takes the ground state's density of states at the Fermi level from 0.00 to 0.22 per eV per atom."]}, "run_times": {"this_property": ["HSE06 single point (14 atoms, 3×3×3 k-mesh): 20 s on 16 vCPUs (Intel Xeon).", "HSE06 DFPT permittivity and Born charges with their ground state (14 atoms, 3×3×3 k-mesh, 6×6×6 k-mesh for the field's response in a reduced basis, 2×2×2 k-mesh for the exact exchange in that response): 11 min on 32 vCPUs (AMD EPYC).", "Together these used 5.8 vCPU-hours."]}}